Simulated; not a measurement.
{"formula": "Ba3SrSb2O9", "space_group": "P-1", "property": "band gap under pressure", "method": {"name": "r²SCAN, from cells of slightly less and more volume with the shape and atoms relaxed, at 0 K", "program": "dft", "known_error": "In our tests of r²SCAN on nine mostly stiff crystals without moments, the gap's dE/d ln V was on average 1.0 eV from the measured one and its dE/dP 7 meV per GPa, though a soft crystal's error per GPa can be many times that."}, "notes": ["The slopes leave out spin–orbit coupling, which can change them.", "The remaining notes are on the crystal's structure and ground state.", "The gap in r²SCAN is typically 20 to 30% too narrow, by our tests."], "structure": {"cell": {"a": 6.114, "b": 6.118, "c": 15.173, "alpha": 90.17, "beta": 91.99, "gamma": 119.79}, "sites": [["Ba", "2i", 0.0115, 1.005, 0.2498], ["Ba", "2i", 0.3087, 0.6465, 0.9067], ["Ba", "2i", 0.3567, 0.6781, 0.5976], ["Sr", "1a", 0, 0, 0], ["Sr", "1b", 0, 0, 0.5], ["Sb", "2i", 0.3087, 0.6493, 0.344], ["Sb", "2i", 0.3591, 0.6874, 0.1562], ["O", "2i", 0.0542, 0.5641, 0.2346], ["O", "2i", 0.0815, 0.327, 0.3939], ["O", "2i", 0.1761, 0.8421, 0.3981], ["O", "2i", 0.1774, 0.3999, 0.0767], ["O", "2i", 0.2756, 0.908, 0.0906], ["O", "2i", 0.3131, 0.1996, 0.891], ["O", "2i", 0.4151, 0.2602, 0.5713], ["O", "2i", 0.4378, 0.486, 0.2544], ["O", "2i", 0.5151, 0.9468, 0.2612]], "relaxed_in": "r²SCAN", "starting_structure": "a measured one from the Crystallography Open Database"}, "values": {"gap_slope_with_pressure_meV_per_GPa": 73.4, "gap_slope_with_log_volume_eV": -6.9, "least_direct_gap_slope_with_log_volume_eV": -6.56, "hydrostatic_bulk_modulus_GPa": 94.1}, "ground_state": {"method": "r²SCAN", "program": "dft", "energy_above_hull_meV_per_atom": 0, "band_gap_eV": 4.14, "band_gap_with_spin_orbit_eV": 4.14, "magnetic_order": "none"}, "notes_on_the_results": {"notes": ["With 2% less and more volume (steps of 0.02 in ln V), and the shape and atoms relaxed, the pressure changes by +1.97 and −1.79 GPa, which is a bulk modulus of 94.1 GPa. Each 1% of volume changes a by 0.39%, b by 0.36% and c by 0.25%, and the angles too.", "The r²SCAN gap changes by +139 meV when squeezed and by −137 meV when stretched, so dE/d ln V is −6.90 eV and dE/dP is 73.4 meV per GPa.", "The least direct gap changes by +130 meV when squeezed and by −133 meV when stretched, so its dE/d ln V is −6.56 eV and its dE/dP is 69.8 meV per GPa."]}, "run_times": {"this_property": ["r²SCAN relaxation in a fixed cell, 11 runs (30 atoms, 96 k-points): from 35 s (1 step) to 96 s (7 steps) on 16 vCPUs (AMD EPYC), summing to 14 min.", "r²SCAN single point with band energies, 3 runs (30 atoms, 24 k-points, bands at 55 k-points): 22 to 24 s each on 16 vCPUs (AMD EPYC), summing to 68 s.", "Together these used 4.1 vCPU-hours."]}}